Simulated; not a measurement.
{"formula": "Ca5Si2As", "space_group": "I4/mcm", "property": "electric field gradients and quadrupole couplings", "method": {"name": "r²SCAN", "program": "dft", "known_error": "In our tests on 74 crystals, none a known magnet or with a U, 83 quadrupole couplings lay typically 10% from the measured ones, but small ones can be far off, and in four salts with nearly degenerate d orbitals Fe's Mössbauer splittings were mostly 1.6 to 3 times too large."}, "notes": ["The gradients are those of the magnetic state, whose order, uneven filling of the orbitals or slight distortion can give a site a gradient or an asymmetry that the structure's symmetry forbids."], "caution": "Some of these results are doubtful; see the notes after them.", "values": {"sites": null}, "structure": {"cell": {"a": 7.634, "c": 14.435}, "sites": [["Ca", "4c", 0, 0, 0], ["Ca", "16l", 0.1731, 0.6731, 0.1433], ["Si", "8h", 0.3859, 0.8859, 0], ["As", "4a", 0, 0, 0.25]], "relaxed_in": "r²SCAN", "starting_structure": "a calculated one from the Alexandria database"}, "ground_state": {"method": "r²SCAN", "program": "dft", "energy_above_hull_meV_per_atom": 6, "magnetic_order": "ferromagnetic", "kind_of_order_is_decided_in_this_method": false}, "notes_on_the_results": {"notes": ["The gradients are for atoms at rest. Vzz is the tensor's principal value of largest size, in 10²¹ V/m², and η its asymmetry. C_Q is the size of eQVzz/h, for ⁷⁵As, which has spin 3/2 and Q = +311 mb (Stone, IAEA, INDC(NDS)-0833, 2021). A site's number counts its element's sites in the structure's order. None is given as a value, since a gradient at As didn't settle.", "The gradient at As didn't settle, since its Vzz of about +2.00 changes by 0.93 on a coarser mesh of k-points.", "Vzz at other sites: Ca1 +5.81, Ca2 +0.73, Si +3.77.", "At another element's site that isn't called unsure, a coarser mesh of k-points may change the gradient by up to a quarter, or by 0.04 × 10²¹ V/m² where it is small.", "The remaining notes are on the crystal's structure and ground state.", "The magnetic order is undecided, since a rougher run with opposed spins, which are slight within the atomic spheres, ended near or below parallel spins and wasn't followed up. DFT often gives a metal weak moments that the real one lacks, so this one's may not be real."]}, "run_times": {"this_property": ["r²SCAN single point with electric field gradients, 2 runs (16 atoms, spin-polarised): 45 s (432 k-points) and 49 s (245 k-points) on 16 vCPUs (AMD EPYC)."]}}